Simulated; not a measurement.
{"formula": "Ni6Be5B", "space_group": "Cmmm", "property": "plasma frequency and Fermi velocity", "method": {"name": "r²SCAN", "program": "The DFT code and BoltzTraP2 26.3.1", "known_error": "In our tests on 28 metals, its plasma frequencies missed the measured ones by 13% in the median and were mostly too high, most of all in the magnets Fe and FeSn, at 1.7 and 2.6 times the measured."}, "notes": ["BoltzTraP2 interpolated the bands from 2236 irreducible k-points. The sums over the Fermi surface are at 300 K, without spin–orbit coupling. The plasma frequency is Drude's, unscreened. All electrons are taken to have one mean free path λ, which isn't calculated. Correlations that make electrons heavier are left out.", "These are the figures of the magnetic order that is given, and can change much with that order."], "caution": "The crystal's structure or ground state is in some doubt; see the notes after the results.", "values": {"plasma_frequency_eV": 6.16, "rms_fermi_velocity_1e5_m_per_s": 5.77, "resistivity_times_mean_free_path_1e-16_ohm_m2": 8.35, "lowest_plasma_frequency_eV": 6.02, "highest_plasma_frequency_eV": 6.31, "resistivity_times_mean_free_path_along_best_axis_1e-16_ohm_m2": 7.72, "resistivity_times_mean_free_path_along_worst_axis_1e-16_ohm_m2": 8.74, "spin_polarisation_of_current_percent": 27}, "structure": {"cell": {"a": 3.639, "b": 10.914, "c": 5.139}, "sites": [["Ni", "4k", 0, 0, 0.2597], ["Ni", "8n", 0, 0.3386, 0.2549], ["Be", "2b", 0.5, 0, 0], ["Be", "4i", 0, 0.169, 0], ["Be", "4j", 0, 0.1717, 0.5], ["B", "2c", 0.5, 0, 0.5]], "relaxed_in": "r²SCAN", "starting_structure": "a calculated one from the Alexandria database"}, "ground_state": {"method": "r²SCAN", "program": "dft", "energy_above_hull_meV_per_atom": 35, "magnetic_order": "ferromagnetic", "kind_of_order_is_decided_in_this_method": false}, "notes_on_the_results": {"notes": ["The plasma frequency is 6.31 eV along a, 6.15 along b and 6.02 along c, with a root mean square of 6.16.", "The resistivity times λ is 7.72 × 10⁻¹⁶ Ω m² along a, 8.67 along b and 8.74 along c, with a harmonic mean of 8.35.", "The mean plasma frequency is 4.92 eV for the majority spin and 3.71 eV for the minority spin, which add in squares. In these sums the two spins have 0.21 and 0.16 states per eV and atom, with root-mean-square velocities of 6.10 and 5.30 × 10⁵ m/s. With one relaxation time, the current's spin polarisation is 27%, in favour of the majority spin.", "The remaining notes are on the crystal's structure and ground state.", "The magnetic order is undecided, since the lowest states are too close to rank with confidence. DFT often gives a metal weak moments that the real one lacks, so this one's may not be real."]}, "run_times": {"this_property": ["r²SCAN single point with band energies, 12 runs (12 atoms, 900 k-points, spin-polarised): from 13 s (bands at 423 k-points) to 56 s (bands at 335 k-points) on 16 vCPUs, summing to 4.5 min.", "BoltzTraP2, band interpolation and Boltzmann transport, 4 runs (12 atoms, 15 bands): from 25 s (136 irreducible k-points) to 49 s (2,236 irreducible k-points) on 4 vCPUs (Intel Xeon), summing to 2.1 min.", "Together these used 80 vCPU-minutes."]}}